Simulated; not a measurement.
{"formula": "CdSb2", "space_group": "I4_122", "property": "band gap", "method": {"name": "HSE06, without phonons or spin–orbit coupling, but for the values that name the coupling", "program": "dft"}, "notes": ["HSE06's band edges were sought on its k-mesh, at points where the ground state's bands lie at or near their edges, and where its own levels pointed to a narrower gap. So a place that symmetry doesn't fix is usually taken from those bands, and is only rough.", "The change that spin–orbit coupling makes to the gap is from HSE06 made self-consistent with it.", "In our tests on 16 gaps under 4 eV, HSE06 with the coupling was 0.2 eV narrower than measured on average, and it can be 1 eV narrower in an ionic crystal.", "Coordinates of k are in the reciprocal axes of the conventional cell."], "structure": {"cell": {"a": 8.652, "c": 5.041}, "sites": [["Cd", "4a", 0, 0, 0], ["Sb", "8f", 0.4569, 0.25, 0.125]], "relaxed_in": "r²SCAN+rVV10", "starting_structure": "a calculated one from the Alexandria database"}, "values": {"band_gap_eV": 0.41, "gap_type": "indirect", "valence_top_at": "zone-boundary point k = (1, 0, 0)", "conduction_bottom_at": "Γ", "least_direct_gap_eV": 0.75, "least_direct_gap_at": "near k = (0, 0, 0.67)", "band_gap_with_spin_orbit_eV": 0.33, "least_direct_gap_with_spin_orbit_eV": 0.62}, "ground_state": {"method": "r²SCAN+rVV10", "program": "dft", "energy_above_hull_meV_per_atom": 20, "band_gap_eV": 0.18, "band_gap_with_spin_orbit_eV": 0.11, "magnetic_order": "none"}, "notes_on_the_results": {"on_the_method": {"known_error": "In our tests on 27 semiconductors to which it gave under 1 eV, HSE06 missed the measured gap by 0.2 eV on average."}}, "run_times": {"this_property": ["HSE06 single point with band energies, 2 runs (6 atoms, 6×6×6 k-mesh): 97 s (bands at 3 k-points) and 2.6 min (bands at 4 k-points) on 16 vCPUs (AMD EPYC).", "HSE06 single point (6 atoms, 24 k-points): 18 s on 16 vCPUs (AMD EPYC).", "HSE06+SOC single point (6 atoms, 24 k-points): 1.8 min on 16 vCPUs (AMD EPYC).", "Together these used 1.7 vCPU-hours."]}}